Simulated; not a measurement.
{"title": "Diffusion of Sc through Ta₂AlC, by Al vacancies", "series": ["Guests in Ta₂AlC, on the Al site", "Sc in conducting carbides, on a metal's site"], "method": "Plane-wave PAW DFT in our DFT code, in a neutral periodic cell of the ideal crystal, of fixed size, at 0 K, with no zero-point energy or spin–orbit coupling. The learned potential PET-OMat-S 1.0 proposed starting structures, and gives none of the values. r²SCAN relaxed them with quicker settings: a 2×2×2 k-mesh, a smearing of 0.2 eV, coarser grids, larger cores for a host's late metals, and plane waves that fade out around 390 eV. r²SCAN's energies are single points at those structures, on a 6×6×5 mesh (interpolated from a coarser one) with that cutoff at 390 eV and a search for lower electronic and magnetic states, and are extrapolated from a smearing of 0.1 eV to none. PBEsol, RPBE and optB86b-vdW gave single points on the coarse mesh, with spin only where r²SCAN has moments and with those structures stretched to each one's own lattice, and take r²SCAN's correction for the mesh. Tantalum has 13 valence electrons.", "search": "The potential found 11 forms and tried 38 paths between them. r²SCAN then made 13 relaxations, screened the saddles that could matter by single points, and made 4 climbing-image elastic bands, from bent starts. No saddle's vibrations were calculated. The search allows one vacancy, within 6.1 Å of the guest, and at most one host atom on a wrong site, so it leaves out clusters of vacancies. This is diffusion through the perfect lattice, while in a real film grain boundaries are often much faster.", "definitions": "The migration barrier is the highest saddle of the lowest path found on which the guest can travel without end, over the defect's lowest form. The pair has to travel as a whole, so the vacancy must also get round the guest, or leave it and come back. A binding energy is positive where the two attract. The activation energies are the highest saddle over the lone guest on its site, with and without the cost of making the vacancy, and hold at low temperature while few guests are paired. But where a vacancy costs less than the binding energy, most guests on these sites are paired in equilibrium, so the one with equilibrium vacancies counts from the pair, and equals the migration barrier. Clusters aren't allowed for. A guest that prefers another sort of site has to pay that difference too. A removed host atom joins its own pure element (body-centred cubic Ta; face-centred cubic Al; diamond), so energies for different sites aren't for one equilibrium. A relaxation volume is by how much the defect would swell the crystal at a fixed shape (which the bulk modulus also assumes), and directions are on the conventional cell's three axes.", "known_errors": "Against measurements, the main method's activation energies with equilibrium vacancies, taken at a pure element's chemical potential or midway between the two and not at these records' narrower limits, were 51% off on average (2.25 eV, and at worst 101% too high, for Mo in MoSi₂) for 10 cases in TiC, ZrC, NbC, NiAl, MoSi₂, TiSi₂, CoSi₂ and TiN, and 9 were too high. That misses our mark for the values. The other functionals erred alike. The cell's size and the search's limits explain a part. The rest, which wasn't tested, is probably that real samples are off stoichiometry, and diffuse by clusters of defects or along boundaries. So diffusion in a real film may be many decades faster. The barrier wasn't checked apart from the other terms. In tests, a final mesh 1.6 times as dense moved 9 barriers by 0.01 eV on average (0.4% of their size, and 0.03 eV at most), and 21 vacancies' formation energies by 0.03 eV on average (1.4% of their size, and 0.13 eV at most). Cells of twice the size moved 14 barriers by 0.09 eV on average (3.0% of their size, and 0.39 eV at most), and 12 vacancies' formation energies by 0.07 eV on average (2.3% of their size, and 0.29 eV at most). VASP in our DFT code's place moved 7 barriers by 0.01 eV on average (0.3% of their size, and 0.02 eV at most), and 4 vacancies' formation energies by 0.01 eV on average (0.3% of their size, and 0.02 eV at most). The search can miss a lower path or form. Of 53 routes that a test searched again, twice as hard and with other potentials, 4 ended with a saddle or a resting form over 0.1 eV lower, and 2 with one that much higher, by up to 23% of the barrier. Binding energies are less sure in proportion. The denser mesh moved 7 of them by 0.03 eV on average (9% of their size, and 0.06 eV at most), and the larger cells moved 10 by 0.04 eV (10%, and 0.14 eV at most).", "doubts": ["Some of these results are doubtful; see the notes after them."], "host": {"name": "Ta₂AlC", "structure": "layered MAX phase", "space_group": "P6_3/mmc (194)", "r²SCAN lattice constants, Å": [3.076, 3.076, 13.93], "r²SCAN bulk modulus, GPa": 205, "supercell": "128 sites, at least 12.3 Å from their images", "formation energy, eV per atom": {"r²SCAN": -0.62, "PBEsol": -0.58, "RPBE": -0.56, "optB86b-vdW": -0.57}}, "values": {"migration barrier, eV": {"r²SCAN": 1.25, "PBEsol": 0.98, "RPBE": 1.05, "optB86b-vdW": 1.08}, "vacancy's formation energy, eV": {"against pure Al": {"r²SCAN": 2.94, "PBEsol": 3.01, "RPBE": 2.71, "optB86b-vdW": 2.92}}, "activation energy with equilibrium vacancies, eV": {"against pure Al": {"r²SCAN": 4.07, "PBEsol": 4.01, "RPBE": 3.7, "optB86b-vdW": 3.93}}, "binding energy of the lowest pair, eV": {"r²SCAN": 0.12, "PBEsol": -0.02, "RPBE": 0.06, "optB86b-vdW": 0.06}, "activation energy at a fixed concentration of vacancies, eV": {"r²SCAN": 1.13, "PBEsol": 1.0, "RPBE": 0.99, "optB86b-vdW": 1.01}, "r²SCAN binding energy of a pair 5.33 Å apart, partly with the quicker settings, eV": -0.07, "the path's highest hop that moves the guest": {"in which": "the guest moves 3.03 Å", "its top over the lowest pair, eV": {"r²SCAN": 1.25, "PBEsol": 0.98, "RPBE": 1.05, "optB86b-vdW": 1.08}}, "directions": "That barrier is for travel within the (0 0 1) plane or any equivalent. No way in all three dimensions was established. A vacancy that goes further than 6.1 Å from the guest wasn't tried, and might open more directions at that barrier.", "agreement": "r²SCAN, PBEsol, RPBE and optB86b-vdW put the migration barrier from 0.98 to 1.25 eV, a spread of 22% of r²SCAN's value."}, "rates": {"about": "Each is log₁₀ of a rate in s⁻¹, as ν exp(−E/kT) with that functional's energy. ν is 3.4 THz, the frequency in a sine-shaped well of the limiting hop's r²SCAN height, length and mass. That leaves out the entropy and the number of equivalent hops, which can add two or more decades, and an error of 0.1 eV is 0.75 decades at 400 °C.", "one pair's passages over the highest saddle": {"100 °C": {"r²SCAN": -4.4, "PBEsol": -0.7, "RPBE": -1.6, "optB86b-vdW": -2.0}, "400 °C": {"r²SCAN": 3.2, "PBEsol": 5.2, "RPBE": 4.7, "optB86b-vdW": 4.5}, "800 °C": {"r²SCAN": 6.7, "PBEsol": 7.9, "RPBE": 7.6, "optB86b-vdW": 7.5}}}, "the lowest form, in r²SCAN": {"form": "The guest is on a site of Ta, 0.12 Å from its centre. Empty or shared site: Al (2.7 Å from the guest). An atom of Ta (3.0 Å from the guest) stands on a site of Al.", "guest's nearest atoms' distances, Å": {"C": [2.24, 2.25, 2.29], "Al": [2.8]}, "guest's moment, μB": 0.0, "relaxation volume, Å³": 6.2, "atoms around the guest (x y z from it, Å)": "C 0.04 -1.78 1.36; C -1.53 0.92 1.38; C 1.60 0.91 1.37; Al 1.58 -0.83 -2.16; Ta 0.09 2.01 -2.17; Ta -3.05 0.03 0.14; Ta -1.50 -2.68 0.14; Ta -1.50 2.67 0.14; Ta 1.58 -2.65 0.11; Ta 1.59 2.67 0.14; Ta 3.11 0.03 0.12; Ta -1.49 -0.86 2.60; Ta 1.57 -0.87 2.60; Ta 0.04 1.78 2.61"}, "the highest saddle, in r²SCAN": {"on a hop in which": "the guest moves 3.03 Å", "guest's nearest atoms' distances, Å": {"Ta": [2.67, 2.67, 3.11, 3.11, 3.12, 3.12], "Al": [2.68, 2.85]}, "guest's moment, μB": 0.0, "relaxation volume, Å³": 7.1, "atoms around the guest (x y z from it, Å)": "Ta 1.02 -0.60 2.39; Ta 1.02 -0.60 -2.39; Al -2.33 1.34 0.00; Al 2.47 -1.42 0.00; Ta -0.60 2.07 2.24; Ta -0.60 2.07 -2.24; Ta -2.10 -0.53 2.24; Ta -2.10 -0.53 -2.24"}, "path": {"about": "Energies here are r²SCAN's with the quicker settings, over form A, which is the lowest with the final ones. These hops can be repeated without end, and each round advances the guest by 2.66 Å along [2 1 0] on average.", "forms": {"A": {"energy, eV": 0.0, "form": "The guest is on a site of Ta, 0.12 Å from its centre. Empty or shared site: Al (2.7 Å from the guest). An atom of Ta (3.0 Å from the guest) stands on a site of Al."}, "B": {"energy, eV": 0.19, "form": "The guest is on a site of Al, 0.02 Å from its centre. Empty site: Al (5.3 Å from the guest)."}, "C": {"energy, eV": 0.3, "form": "The guest is on a site of Al, 0.03 Å from its centre. Empty site: Al (3.1 Å from the guest)."}, "D": {"energy, eV": 0.23, "form": "The guest is on a site of Al, 0.01 Å from its centre. Empty site: Al (5.3 Å from the guest)."}}, "hops": [{"from": "B", "to": "C", "in which": "an atom of Al moves 2.9 Å", "top, eV": 0.98}, {"from": "C", "to": "D", "in which": "an atom of Al moves 2.96 Å", "top, eV": 1.02}, {"from": "D", "to": "C", "in which": "an atom of Al moves 2.96 Å", "top, eV": 1.02}, {"from": "C", "to": "C", "in which": "the guest moves 3.03 Å", "top, eV": 1.29}, {"from": "C", "to": "B", "in which": "an atom of Al moves 2.9 Å", "top, eV": 0.98}]}, "notes_on_the_results": {"doubts": ["The host's atoms are arranged otherwise in the lowest pair than round the lone vacancy. The other methods take r²SCAN's choice for each, which may itself make their binding energies differ."]}, "run_times": ["r²SCAN relaxation of the perfect supercell, in our DFT code (128 atoms): 80 s on 16 vCPUs (AMD EPYC).", "r²SCAN single points at the full cutoff, on the fine mesh with a search for lower electronic states, and on the coarse mesh, in our DFT code, 2 runs (127 to 128 atoms): 468 to 488 s each on 32 vCPUs (AMD EPYC).", "single points in PBEsol, RPBE, optB86b-vdW, in our DFT code, 2 runs (127 to 128 atoms): 179 to 204 s each on 8 vCPUs (AMD EPYC, Intel Xeon).", "relaxations of a reference crystal or molecule in each functional, in our DFT code, 10 runs (1 to 8 atoms): 4 to 43 s each on 8 vCPUs (AMD EPYC, Intel Xeon).", "a search for forms and paths with the learned potential PET-OMat-S 1.0, which only proposes structures (127 atoms): 709 s on 8 vCPUs (AMD EPYC).", "a stretch of the search for the lowest path, which is many r²SCAN relaxations and elastic bands, in our DFT code (127 atoms): 119 s on one H100.", "r²SCAN single points at the full cutoff, on the fine mesh with a search for lower electronic states, and on the coarse mesh, in our DFT code, 4 runs (127 to 128 atoms): 35 to 37 s each on one H100.", "single points in PBEsol, RPBE, optB86b-vdW, in our DFT code, 2 runs (127 to 128 atoms): 10 to 22 s each on one H100.", "a search for single sites' forms with the learned potential PET-OMat-S 1.0, which only proposes structures, 2 runs (127 to 128 atoms): 87 to 206 s each on 4 vCPUs (AMD EPYC).", "r²SCAN relaxations of one site, in our DFT code, 2 runs (127 to 128 atoms): 130 to 257 s each on 8 vCPUs (AMD EPYC, AMD EPYC 9755)."]}